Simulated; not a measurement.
{"formula": "Rb2AuH3", "space_group": "C2/c", "property": "band gap", "method": {"name": "HSE06, without phonons or spin–orbit coupling, but for the values that name the coupling", "program": "dft", "known_error": "In our tests on 150 semiconductors to which it gave 1 to 4 eV, HSE06 missed the measured gap by 0.3 eV on average, and was up to about 1 eV too narrow in ionic ones."}, "notes": ["HSE06's band edges were sought on its k-mesh, at points where the ground state's bands lie at or near their edges, and where its own levels pointed to a narrower gap. So a place that symmetry doesn't fix is usually taken from those bands, and is only rough.", "The change that spin–orbit coupling makes to the gap is from HSE06 made self-consistent with it.", "Coordinates of k are in the reciprocal axes of the conventional cell."], "values": {"band_gap_eV": 1.83, "gap_type": "indirect", "valence_top_at": "near k = (0.85, 0.03, −0.28)", "conduction_bottom_at": "zone-boundary point k = (1, 0, 0)", "least_direct_gap_eV": 1.87, "least_direct_gap_at": "zone-boundary point k = (1, 0, 0)", "band_gap_with_spin_orbit_eV": 1.8, "least_direct_gap_with_spin_orbit_eV": 1.84}, "structure": {"cell": {"a": 11.166, "b": 7.189, "c": 7.997, "beta": 121.07}, "sites": [["Rb", "8f", 0.1659, 0.1768, 0.1854], ["Au", "4e", 0, 0.5601, 0.25], ["H", "4e", 0, 0.8276, 0.25], ["H", "8f", 0.16, 0.4899, 0.9356]], "relaxed_in": "r²SCAN", "starting_structure": "a calculated one from the Alexandria database"}, "ground_state": {"method": "r²SCAN", "program": "dft", "energy_above_hull_meV_per_atom": 42, "band_gap_eV": 1.36, "band_gap_with_spin_orbit_eV": 1.34, "magnetic_order": "none"}, "run_times": {"this_property": ["HSE06 single point with band energies, 2 runs (12 atoms): 14 s (16 k-points, bands at 2 k-points) and 22 s (60 k-points, bands at 5 k-points) on 16 vCPUs (Intel Xeon).", "HSE06+SOC single point with band energies (12 atoms, 16 k-points, bands at 2 k-points): 69 s on 16 vCPUs (Intel Xeon).", "Together these used 28 vCPU-minutes."]}}